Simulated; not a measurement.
{"formula": "BaV2O5(SeO3)", "space_group": "Pnma", "property": "relaxed structure and ground state", "method": {"name": "RPBE", "program": "dft", "in_general": "The crystal is relaxed with density functional theory in a plane-wave PAW code, using RPBE, a GGA functional, with spin. DFT starts from a learned potential's guess (PET-MAD or PET-OMat) where that lies near the starting structure, and from the starting structure too where the guess goes far. A few collinear magnetic orders are tried wherever a moment survives, and the relaxation keeps the starting symmetry unless such an order lowers it. All this is at 0 K, for perfectly ordered crystals, without zero-point energy, spin–orbit coupling, a Hubbard U or long-range dispersion forces."}, "structure": {"cell": {"a": 13.705, "b": 5.458, "c": 11.506}, "sites": [["Ba", "4c", 0.0679, 0.25, 0.2868], ["V", "4c", 0.3254, 0.25, 0.4392], ["V", "4c", 0.2973, 0.25, 0.0268], ["Se", "4c", 0.1079, 0.25, 0.7734], ["O", "4c", 0.2289, 0.25, 0.1456], ["O", "4c", 0.3642, 0.25, 0.5693], ["O", "4c", 0.4139, 0.25, 0.0644], ["O", "4c", 0.5017, 0.25, 0.7996], ["O", "8d", 0.0854, -0.0131, 0.8605], ["O", "8d", 0.2285, 0.0137, 0.434]], "relaxed_in": "RPBE", "starting_structure": "a measured one from the Crystallography Open Database", "before_relaxation": {"space_group": "Pnma", "cell": {"a": 13.929, "b": 5.379, "c": 8.985}, "sites": [["Ba", "4c", 0.0768, 0.25, 0.1924], ["V", "4c", 0.2851, 0.25, 0.4332], ["V", "4c", 0.3419, 0.25, 0.0232], ["Se", "4c", 0.1009, 0.25, 0.779], ["O", "4c", 0.2772, 0.25, 0.18], ["O", "4c", 0.3011, 0.25, 0.6082], ["O", "4c", 0.4542, 0.25, 0.073], ["O", "4c", 0.4826, 0.25, 0.74], ["O", "8d", 0.1099, 0.0047, 0.9034], ["O", "8d", 0.1913, 0.0127, 0.4135]]}}, "values": {"volume_Å3_per_atom": 17.93, "density_g_per_cm3": 3.44, "formation_energy_eV_per_atom": -2.038, "band_gap_eV": 1.89, "least_direct_gap_eV": 1.91, "magnetic_order": "none"}, "measured": ["The calculation began from the structure of COD 4327889 (Yeon et al., Inorganic Chemistry, 2011, doi:10.1021/ic2021403)."], "notes_on_the_results": {"notes": ["Relaxed BaV₂O₅(SeO₃): space group Pnma, 48 atoms in the primitive cell, 17.93 Å³ per atom, 3.44 g/cm³", "Neighbours: Ba has 8 O at 2.72 to 3.06 Å. V1 has 5 O (1 at 1.59, 2 at 1.85 and 2 at 2.00 Å) [VO₅ square pyramid]. V2 has 4 O (2 at 1.66 and 2 at 1.83 Å) [VO₄ tetrahedron, uneven bonds, angles 104 to 112°]. Se has 3 O (1 at 1.68 and 2 at 1.78 Å) [SeO₃ trigonal pyramid]. O1 and O3 have 1 V at 1.66 Å and 1 Ba at 2.72 to 2.74 Å. O2 has 1 V at 1.59 Å. O4 has 1 Se at 1.68 Å and 2 Ba at 2.89 Å. O5 has 1 Se at 1.78 Å, 1 V at 2.00 Å (Se–O–V 132°) and 1 Ba at 2.99 Å. O6 has 2 V at 1.83 and 1.85 Å (132° apart) and 1 Ba at 3.06 Å. The shortest V–V distance is 3.36 Å and Ba–V 3.94 Å.", "DFT ends in this structure both from the starting structure and from a learned potential's guess.", "Formation energy: −2.038 eV per atom, from bcc Ba (space group Im-3m), bcc V (space group Im-3m), trigonal Se (space group P3_121) and O₂ molecules.", "Magnetism: no moments survive from a start with parallel spins.", "Band gap (RPBE): 1.89 eV, indirect, from a point near k = (0.1, 0.42, 0.39) to Γ. The least direct gap is 1.91 eV, at Γ. Here k is in the reciprocal axes of the conventional cell."]}, "run_times": {"this_calculation": ["The learned potential PET-OMat, first guess at the structure, which DFT may not use (48 atoms): 17 s on 4 vCPUs (AMD EPYC).", "RPBE single point, 2 runs (48 atoms, 16 k-points, spin-polarised): 52 to 55 s each on 4 vCPUs (AMD EPYC).", "RPBE single point (48 atoms, 60 k-points): 28 s on 16 vCPUs (Intel Xeon).", "RPBE relaxation, 4 runs (48 atoms): from 14 s (8 k-points, 2 steps) to 41 s (16 k-points, 15 steps) on 16 vCPUs, summing to 1.8 min.", "RPBE single point with band energies, 3 runs (48 atoms, 12 k-points): from 15 s (bands at 17 k-points) to 24 s (bands at 57 k-points) on 16 vCPUs, summing to 54 s.", "Together these used 59 vCPU-minutes."]}}